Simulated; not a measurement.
{"formula": "Rb2HfH6", "space_group": "Ama2", "property": "band gap under pressure", "method": {"name": "r²SCAN, from cells of slightly less and more volume with the shape and atoms relaxed, at 0 K", "program": "dft", "known_error": "In our tests of r²SCAN on nine mostly stiff crystals without moments, the gap's dE/d ln V was on average 1.0 eV from the measured one and its dE/dP 7 meV per GPa, though a soft crystal's error per GPa can be many times that."}, "notes": ["The slopes leave out spin–orbit coupling, which can change them.", "The remaining notes are on the crystal's structure and ground state.", "The gap in r²SCAN is typically 20 to 30% too narrow, by our tests."], "caution": "Some of these results are doubtful; see the notes after them.", "values": {"gap_slope_with_pressure_meV_per_GPa": -27.5, "gap_slope_with_log_volume_eV": 0.93, "least_direct_gap_slope_with_log_volume_eV": 0.93, "hydrostatic_bulk_modulus_GPa": 33.8}, "structure": {"cell": {"a": 6.415, "b": 11.886, "c": 6.711}, "sites": [["Rb", "8c", 0.0021, 0.1631, 0], ["Hf", "4b", 0.25, 0.4631, 0.0313], ["H", "4a", 0, 0, 0.3247], ["H", "4b", 0.25, 0.3242, 0.1751], ["H", "4b", 0.25, 0.3375, 0.8416], ["H", "4b", 0.25, 0.4881, 0.3175], ["H", "8c", 0.0512, 0.0895, 0.5896]], "relaxed_in": "r²SCAN", "starting_structure": "a guess, made by putting other elements into another crystal's structure, and relaxing or resizing it with learned potentials"}, "ground_state": {"method": "r²SCAN", "program": "dft", "energy_above_hull_meV_per_atom": 0, "band_gap_eV": 3.41, "band_gap_with_spin_orbit_eV": 3.4, "magnetic_order": "none"}, "notes_on_the_results": {"notes": ["With 2% less and more volume (steps of 0.02 in ln V), and the shape and atoms relaxed, the pressure changes by +0.70 and −0.65 GPa, which is a bulk modulus of 33.8 GPa. Each 1% of volume changes a by 0.20%, b by 0.42% and c by 0.38%.", "The r²SCAN gap changes by −19 meV when squeezed and by +18 meV when stretched, so dE/d ln V is 0.93 eV and dE/dP is −27.5 meV per GPa.", "The gap stays direct, so the least direct gap has nearly the same slope.", "A slope of under 1 eV in the volume is within the method's error, so even its sign is unsure.", "The remaining notes are on the crystal's structure and ground state.", "The crystal's relaxation began in space group Cc with 18 atoms in the primitive cell, and ended within 0.03 Å of the higher symmetry of space group Ama2."]}, "run_times": {"this_property": ["r²SCAN relaxation in a fixed cell, 7 runs (18 atoms, 144 k-points): from 10 s (1 step) to 28 s (4 steps) on 16 vCPUs (Intel Xeon), summing to 2.3 min.", "r²SCAN single point with band energies, 3 runs (18 atoms): from 8 s (32 k-points, bands at 60 k-points) to 11 s (36 k-points, bands at 60 k-points) on 16 vCPUs (Intel Xeon), summing to 29 s.", "Together these used 45 vCPU-minutes."]}}